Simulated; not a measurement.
{"formula": "MoTe2Se2Br", "space_group": "P-1", "property": "orbital make-up of the electronic states", "method": {"name": "r²SCAN+rVV10, with Löwdin's projections of the states", "program": "our DFT code", "known_error": "In our tests on 61 crystals, our DFT code and VASP agreed within 0.05 eV on a centre and 1 point on a share nine times in ten, but another choice of orbitals often changes a share by 10 to 60% of itself, and typically moves a centre by 0.1 eV, or by 0.3 for an early metal's d and 0.7 for a metal's p."}, "notes": ["Our DFT code projects the states on free atoms' orbitals, made orthogonal by Löwdin's method, and our own script averages over energy, so counts and shares are approximate.", "A shell's centre is the mean energy of the middle 80% of its filled states, over all its element's atoms, and its marks are the means around their 10% and 90% points. Its count includes its share of the bonds, so a formally empty shell has one too.", "Energies are from the valence-band top, and states are counted down to −17 eV. A shell may have gaps between its marks, so its centre is a mean and needn't be a level. Weight in a distant band can pull a mark far out, and the centre too.", "The shares of the highest filled and the lowest empty state are means over any states that are degenerate with them. Those within 0.3 eV can differ, since a flatter band nearby can outweigh that state.", "The rest of the states lies in shells that aren't named, such as most elements' outer s, or in no orbital, as between the atoms. Most metals' empty p shells aren't projected on, so their neighbours' counts and shares take in part of that weight.", "These states are calculated without spin–orbit coupling, which would split Br 4p, Se 4p and Te 5p.", "The remaining notes are on the crystal's structure and ground state.", "Without spin–orbit coupling, a narrow gap in r²SCAN+rVV10 of a compound of Sb, Te, Hg or Tl can be too wide as well as too narrow."], "structure": {"cell": {"a": 6.559, "b": 7.429, "c": 7.896, "alpha": 110.62, "beta": 103.23, "gamma": 101.33}, "sites": [["Mo", "2i", 0.2204, -0.0003, 0.4994], ["Te", "2i", 0.1258, 0.344, 0.6759], ["Te", "2i", 0.3877, 0.8747, 0.1899], ["Se", "2i", 0.0253, 0.8669, 0.6976], ["Se", "2i", 0.4652, 0.7687, 0.5618], ["Br", "2i", 0.2499, 0.4015, 0.0696]], "relaxed_in": "r²SCAN+rVV10", "starting_structure": "a calculated one from the Open Quantum Materials Database"}, "values": {"filled_shells": {"Mo 4d": {"electrons_per_atom": 5.3, "centre_eV": -2.58, "lower_mark_eV": null, "upper_mark_eV": -0.7}, "Te 5s": {"electrons_per_atom": 1.9, "centre_eV": -10.97, "lower_mark_eV": -14.1, "upper_mark_eV": -6.0}, "Te 5p": {"electrons_per_atom": 3.7, "centre_eV": -3.08, "lower_mark_eV": null, "upper_mark_eV": -1.0}, "Se 4p": {"electrons_per_atom": 4.2, "centre_eV": -3.12, "lower_mark_eV": -5.7, "upper_mark_eV": -0.9}, "Br 4p": {"electrons_per_atom": 5.5, "centre_eV": -2.16, "lower_mark_eV": -4.4, "upper_mark_eV": -1.1}}, "shares_within_0.3_eV_of_the_valence_band_top_percent": {"Mo 4d": 35, "Se 4p": 31, "Te 5p": 26, "Br 4p": 6, "the rest": 2}, "shares_within_0.3_eV_of_the_conduction_band_bottom_percent": {"Te 5p": 44, "Se 4p": 23, "Mo 4d": 21, "Br 4p": 7, "Te 5s": 1, "the rest": 5}, "shares_of_the_highest_filled_state_percent": {"Mo 4d": 37, "Se 4p": 30, "Te 5p": 26, "Br 4p": 6, "the rest": 1}, "shares_of_the_lowest_empty_state_percent": {"Te 5p": 46, "Se 4p": 24, "Mo 4d": 21, "Br 4p": 4, "Te 5s": 1, "the rest": 4}}, "ground_state": {"method": "r²SCAN+rVV10", "program": "our DFT code", "energy_above_hull_meV_per_atom": 45, "magnetic_order": "none"}, "notes_on_the_results": {"notes": ["Part of Mo 4d lies far down, among the s bands, which pull its lower mark down to −7.2 eV, so that isn't given as a value.", "Part of Te 5p lies far down, among the s bands, which pull its lower mark down to −6.2 eV, so that isn't given as a value."]}, "run_times": {"this_property": ["Our DFT code, r²SCAN+rVV10 single point with density of states (12 atoms, 4×4×4 k-mesh, 648-point k-mesh for the density of states): 1.9 min on 16 vCPUs (Intel Xeon)."]}}